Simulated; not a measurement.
{"formula": "BaIn2ZrCl8", "space_group": "P2/m", "property": "band gap", "method": {"name": "HSE06, without phonons or spin–orbit coupling, but for the values that name the coupling", "program": "dft", "known_error": "In our tests on 31 oxides and halides of Zn, Cd, Ga, In, Ge, Sn or Sb, HSE06's gap was nearly always narrower than the measured one, by 0.55 eV on average."}, "notes": ["HSE06's band edges were sought on its k-mesh, at points where the ground state's bands lie at or near their edges, and where its own levels pointed to a narrower gap. So a place that symmetry doesn't fix is usually taken from those bands, and is only rough.", "Coordinates of k are in the reciprocal axes of the conventional cell."], "caution": "The crystal's structure or ground state is in some doubt; see the notes after the results.", "values": {"band_gap_eV": 2.65, "gap_type": "indirect", "valence_top_at": "zone-boundary point k = (0, 0.5, 0.5)", "conduction_bottom_at": "zone-boundary point k = (0.5, 0, 0)", "least_direct_gap_eV": 2.83, "least_direct_gap_at": "near k = (0.14, 0, −0.19)", "band_gap_with_spin_orbit_eV": 2.65}, "structure": {"cell": {"a": 5.812, "b": 8.877, "c": 7.47, "beta": 105.37}, "sites": [["Ba", "1a", 0, 0, 0], ["In", "2l", 0.5, 0.2535, 0.5], ["Zr", "1b", 0, 0.5, 0], ["Cl", "2m", 0.5128, 0, 0.2468], ["Cl", "2n", 0.4116, 0.5, 0.1839], ["Cl", "4o", 0.0657, 0.2962, 0.7854]], "relaxed_in": "r²SCAN+rVV10", "starting_structure": "a calculated one from the Alexandria database"}, "ground_state": {"method": "r²SCAN+rVV10", "program": "dft", "energy_above_hull_meV_per_atom": 92, "band_gap_eV": 2.04, "magnetic_order": "none"}, "notes_on_the_results": {"notes": ["Spin–orbit coupling doesn't change the gap in r²SCAN on this structure, and so is taken not to change HSE06's.", "The remaining notes are on the crystal's structure and ground state.", "The crystal's relaxation moved far from the starting structure."]}, "run_times": {"this_property": ["HSE06 single point with band energies (12 atoms, 24 k-points, bands at 7 k-points): 25 s on 16 vCPUs (Intel Xeon).", "r²SCAN single point, 2 runs (12 atoms): 11 s (24 k-points) and 47 s (120 k-points) on 4 vCPUs (Intel Xeon).", "r²SCAN single point with band energies (12 atoms, 24 k-points, bands at 78 k-points): 11 s on 16 vCPUs (Intel Xeon).", "r²SCAN single point with band energies (12 atoms, 24 k-points, bands at 29 k-points): 25 s on 4 vCPUs (Intel Xeon).", "r²SCAN+SOC single point with band energies (12 atoms, 24 k-points, with a search for the band edges over many further k-points): 23 s on 16 vCPUs (Intel Xeon).", "Together these used 21 vCPU-minutes.", "Of these, the runs added for a study of the band edges with spin–orbit coupling (methods run: r²SCAN, r²SCAN+SOC) used 15 vCPU-minutes.", "A calculation may also rest on runs that weren't added for it."]}}